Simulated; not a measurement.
{"subject": "Si with Ti on 1.56% of the Si sites (7.7×10²⁰ cm⁻³)", "series": ["Dopants on 1.56% of the Si sites of Si (7.7×10²⁰ cm⁻³)", "Ti in Si"], "host": {"name": "Si", "space_group": "Fd-3m", "conventional_vectors_ang": {"a": [5.444, 0.0, 0.0], "b": [0.0, 5.444, 0.0], "c": [0.0, 0.0, 5.444]}, "about": "Its lattice was relaxed beforehand in our DFT code, with r²SCAN.", "conduction_edge_at": "0.83 of the way from Γ to X", "valence_edge_at": "Γ"}, "cell": {"about": "One neutral dopant in a periodic cell with the undoped lattice, so the dopants form an ordered array, all of them substitutional, with no pairs, clusters or compensating defects. It doesn't show whether so much can be dissolved, or how much of it would be active in a real sample. In particular, one neutral dopant can't form a negative DX centre by taking another's electron.", "formula": "Si63Ti", "nearest_dopants_apart_ang": 10.9, "vectors_ang": [[10.889, 0.0, 0.0], [0.0, 10.889, 0.0], [0.0, 0.0, 10.889]]}, "structure": {"method": "r²SCAN in VASP 6.6.1 (our patched build), on a k-mesh of 3×3×3, through Γ, with our own optimiser. PBEsol first relaxed 6 starts with no symmetry in a cell of 64 atoms: the dopant on its site, with its neighbours moved out or in, with a bond broken in either of two ways, and shaken. r²SCAN then relaxed the lowest few there, each with the symmetry that it nearly had, and the best once more with no symmetry and a bond stretched. A form with less symmetry is taken only if it's lower by about 0.03 eV. In r²SCAN, a dopant whose valence differs from the replaced atom's began with a moment, and unless one is given lost it, or was lower without it. A hybrid's own relaxation, which wasn't run, might trap a carrier that this leaves free.", "site": "Si site, beside 4 Si", "point_group": "-43m", "keeps_the_site's_symmetry": true, "dopant's_move_ang": 0.0, "bonds_ang": ["Si 2.499", "Si 2.499", "Si 2.499", "Si 2.499"], "the_replaced_atom's_bonds_ang": ["Si 2.357", "Si 2.357", "Si 2.357", "Si 2.357"], "atoms_near_the_dopant_ang": ["Ti 0.000 0.000 0.000", "Si -1.443 -1.443 -1.443", "Si -1.443 1.443 1.443", "Si 1.443 -1.443 1.443", "Si 1.443 1.443 -1.443", "Si 0.004 2.744 2.744", "Si -0.004 2.744 -2.744", "Si -0.004 -2.744 2.744", "Si 0.004 -2.744 -2.744", "Si 2.744 0.004 2.744", "Si 2.744 -0.004 -2.744", "Si 2.744 2.744 0.004", "Si 2.744 -2.744 -0.004", "Si -2.744 -0.004 2.744", "Si -2.744 0.004 -2.744", "Si -2.744 2.744 -0.004", "Si -2.744 -2.744 0.004"]}, "lattice_strain": {"method": "r²SCAN in VASP 6.6.1 (our patched build): the doped cell's stress, less the undoped cell's and corrected for the plane waves' cutoff and the forces left on its atoms, over the host's stiffness. This is the strain that would free the cell, to first order, averaged over the dopant's orientations. It includes the free carriers' own effect. The bands below are at the undoped lattice, and the gap's further change is the undoped host's under this strain, in r²SCAN.", "known_error": "Against measured lattices, for 17 dopants in Si, Ge, diamond, GaAs, GaSb and two oxides, the median error in the strain over the dopants' density was 0.25 Å³, or 9%, with every sign right, which passed our check. In those oxides, Nb's in SrTiO₃ was 1% too large, and Sn's in In₂O₃ 37% too small. It has no layered host.", "mean_linear_strain_percent": 0.248, "linear_strain_over_the_dopants'_density_ang3": 3.2, "gap's_further_change_eV": 0.013}, "bands": {"method": "Each method is a self-consistent run in VASP 6.6.1 (our patched build) on the structure above, with a Gaussian smearing of 0.08 eV and no spin–orbit coupling. Our own script unfolds its orbitals by projecting them on the host's Bloch states. A doped cell's band edge is where most of the weight of the host's edge state has gone, so the dopant's own states may lie in the gap beyond it. Where the dopant splits degenerate states, an edge or valley is the mean of those that fold onto one k-point of the cell. Changes are from the same cell with no dopant, and an edge's own shift is against the mean potential at the cores of the host's atoms beyond the dopant's neighbours. A share on an atom is that of the weight within all the atoms' spheres. Carriers count as free where over half of their orbital (or 35%, if that gives a whole number of them) lies on the host's few states nearest the edge, or nearly all on its nearest dozen, and the edge itself holds some. Two filled orbitals that share one such state evenly count as one. The plane waves reach 330 eV, with the PAW files Si_GW and Ti_sv. The array folds host states near the conduction edge onto each other, and the dopant's self-consistent potential mixes them. The scattering potential is the root-mean-square matrix element between those that first become nearly level, about 0.04 eV from the edge and 0.58 Å⁻¹ apart, times the cell's volume. Where a second band is nearly level at the same wavevector, the mean includes the element with it too, which may be zero by symmetry. In the Born approximation the rate of scattering between them goes as its square. It isn't a mobility, and says nothing of scattering between other states. It's left out where the dopant mixes them strongly with further levels. Levels are from the doped cell's valence edge, and their ranges are over the k-points that were run. The dopant's own are the states with over a quarter of their weight on it, within the energies that were looked at.", "known_error": "For 11 isovalent dopants in tetrahedral hosts and In₂O₃, HSE06's change of gap, with the lattice free, always had the measured sign, and a median error of 0.02 eV, or 18% (15 to 34% in the meta-GGAs). It missed our check on the differences between one host's dopants. In our tests on F in ZnO and Al in Si, a cutoff of 620 eV with finer grids moved the meta-GGAs' change of gap, Fermi level and mass by at most 1%. For Al in 54 atoms of Si, a finer k-mesh moved HSE06's by 3%, 1% and under 1%. The array's shape matters. For 147 dopants in two shapes of cell, scaled to one concentration, r²SCAN's change of gap differed by a median of 0.012 eV (28% of it), and for one in ten by over 0.04 eV, or more than its own size.", "HSE06, a screened hybrid": {"k_mesh": "2×2×2, shifted off Γ", "spin": "It was run without spin.", "outcome": "It gives no free carriers.", "undoped_gap_eV": 1.142, "gap_change_eV": 0.042, "conduction_edge": {"shift_eV": -0.061, "weight_kept_percent": 78, "on_the_dopant_percent": 28.0}, "valence_edge": {"shift_eV": -0.102, "weight_kept_percent": 92, "on_the_dopant_percent": 11.0}, "gap_between_the_cell's_filled_and_empty_bands_at_the_k_points_run_eV": 1.182, "conduction_band_at_the_level_that_one_electron_for_each_dopant_would_reach": {"slope_over_the_undoped_band's": 0.85, "at_each_pair_of_k_points": [0.87, 0.87, 0.82], "with_only_the_seven_nearest_put_down_to_the_array": 0.85, "with_the_array's_own_slowing": 0.72, "weight_kept_percent": 58, "on_the_dopant_percent": 36.0, "mostly_in_its_shell": "d", "on_the_replaced_atom_when_undoped_percent": 1.6}, "scattering_potential_for_electrons_eV_ang3": 42.0, "dopant's_own_levels": [{"shell": "d", "lies": "in the valence band", "filled_percent": 100, "on_the_dopant_percent": 26}, {"shell": "d", "lies": "in the conduction band", "mean_eV": 1.68, "filled_percent": 0, "on_the_dopant_percent": 45}, {"shell": "d", "lies": "in the conduction band", "mean_eV": 2.25, "filled_percent": 0, "on_the_dopant_percent": 40}], "energies_looked_at_eV": [-1.2, 3.0]}, "r²SCAN, a meta-GGA": {"k_mesh": "6×6×6, shifted off Γ", "spin": "It was run without spin.", "outcome": "It gives no free carriers.", "undoped_gap_eV": 0.779, "gap_change_eV": -0.017, "conduction_edge": {"shift_eV": -0.12, "weight_kept_percent": 60, "on_the_dopant_percent": 49.0, "split_between": [{"shift_eV": -0.12, "weight_percent": 60}, {"shift_eV": 0.178, "weight_percent": 16}, {"shift_eV": 0.339, "weight_percent": 12}]}, "valence_edge": {"shift_eV": -0.102, "weight_kept_percent": 90, "on_the_dopant_percent": 13.0}, "gap_between_the_cell's_filled_and_empty_bands_at_the_k_points_run_eV": 0.719, "dopant's_own_levels": [{"shell": "d", "lies": "in the valence band", "mean_eV": -0.53, "range_eV": [-0.93, -0.29], "filled_percent": 100, "on_the_dopant_percent": 30}, {"shell": "d", "lies": "in the conduction band", "mean_eV": 1.38, "range_eV": [0.77, 2.09], "filled_percent": 0, "on_the_dopant_percent": 52}], "energies_looked_at_eV": [-1.1]}, "TASK, a meta-GGA made for band gaps": {"k_mesh": "6×6×6, shifted off Γ", "spin": "It was run without spin.", "outcome": "It gives no free carriers.", "undoped_gap_eV": 1.024, "gap_change_eV": -0.021, "conduction_edge": {"shift_eV": -0.13, "weight_kept_percent": 57, "on_the_dopant_percent": 51.0, "split_between": [{"shift_eV": -0.13, "weight_percent": 57}, {"shift_eV": 0.167, "weight_percent": 18}, {"shift_eV": 0.343, "weight_percent": 13}]}, "valence_edge": {"shift_eV": -0.108, "weight_kept_percent": 91, "on_the_dopant_percent": 12.0}, "gap_between_the_cell's_filled_and_empty_bands_at_the_k_points_run_eV": 0.965, "dopant's_own_levels": [{"shell": "d", "lies": "in the valence band", "mean_eV": -0.65, "range_eV": [-1.07, -0.36], "filled_percent": 100, "on_the_dopant_percent": 30}, {"shell": "d", "lies": "in the conduction band", "mean_eV": 1.65, "range_eV": [1.01, 2.4], "filled_percent": 0, "on_the_dopant_percent": 53}], "energies_looked_at_eV": [-1.1, 2.4]}, "LAK, a meta-GGA made for gaps and bonding": {"k_mesh": "6×6×6, shifted off Γ", "spin": "It was run without spin.", "outcome": "It gives no free carriers.", "undoped_gap_eV": 1.137, "gap_change_eV": -0.066, "conduction_edge": {"shift_eV": -0.157, "weight_kept_percent": 53, "on_the_dopant_percent": 56.0, "split_between": [{"shift_eV": -0.157, "weight_percent": 53}, {"shift_eV": 0.139, "weight_percent": 20}, {"shift_eV": 0.312, "weight_percent": 13}]}, "valence_edge": {"shift_eV": -0.091, "weight_kept_percent": 91, "on_the_dopant_percent": 13.0}, "gap_between_the_cell's_filled_and_empty_bands_at_the_k_points_run_eV": 1.033, "dopant's_own_levels": [{"shell": "d", "lies": "in the valence band", "mean_eV": -0.51, "range_eV": [-0.9, -0.28], "filled_percent": 100, "on_the_dopant_percent": 30}, {"shell": "d", "lies": "in the conduction band", "mean_eV": 1.63, "range_eV": [1.07, 2.4], "filled_percent": 0, "on_the_dopant_percent": 55}], "energies_looked_at_eV": [-1.1, 2.5]}}, "run_times": ["PBEsol relaxation of a doped cell in VASP, 6 runs (64 atoms): 270 to 349 s each on 8 vCPUs (AMD EPYC, Intel Xeon).", "r²SCAN relaxation of a doped cell in VASP, 2 runs (64 atoms): 309 to 954 s each on 16 vCPUs (AMD EPYC, Intel Xeon).", "r²SCAN relaxation of a doped cell in VASP (64 atoms): 567 s on 32 vCPUs (Intel Xeon).", "r²SCAN stress of the doped cell in VASP (64 atoms): 513 s on 16 vCPUs (Intel Xeon).", "r²SCAN stress of the undoped cell in VASP (64 atoms): 514 s on 16 vCPUs (AMD EPYC).", "r²SCAN bands of the doped cell in VASP (64 atoms): 464 s on 16 vCPUs (Intel Xeon).", "r²SCAN bands of the undoped cell in VASP (64 atoms): 481 s on 16 vCPUs (AMD EPYC).", "TASK bands of the doped cell in VASP (64 atoms): 4,467 s on 16 vCPUs (AMD EPYC).", "TASK bands of the undoped cell in VASP (64 atoms): 589 s on 16 vCPUs (AMD EPYC).", "LAK bands of the doped cell in VASP (64 atoms): 592 s on 16 vCPUs (AMD EPYC).", "LAK bands of the undoped cell in VASP (64 atoms): 493 s on 16 vCPUs (AMD EPYC).", "HSE06 bands of the doped cell in VASP (64 atoms): 1,245 s on 32 vCPUs (AMD EPYC).", "HSE06 bands of the undoped cell in VASP (64 atoms): 1,150 s on 32 vCPUs (AMD EPYC)."]}